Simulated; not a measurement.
{"formula": "(NH4)2ReI6", "space_group": "P4/mnc", "property": "band gap", "method": {"name": "HSE06, without phonons or spin–orbit coupling", "program": "dft", "known_error": "In our one test on a magnet of a 4d or 5d metal HSE06's gap was about 2 eV wider than the measured one, and in 44 magnetic insulators of 3d metals it missed by 0.7 eV on average."}, "notes": ["Spin–orbit coupling, which is left out, may change this gap.", "The remaining notes are on the crystal's structure and ground state.", "The magnetic orders were compared without spin–orbit coupling, which is strong on Re, and can change which is lowest.", "r²SCAN+rVV10 can choose the wrong magnetic order, or give one to a crystal that really has none."], "values": {"band_gap_eV": 2.18, "gap_type": "indirect, but nearly direct", "valence_top_at": "A", "conduction_bottom_at": "Z", "least_direct_gap_eV": 2.2, "least_direct_gap_at": "Γ", "band_gap_with_spin_orbit_eV": null}, "structure": {"cell": {"a": 7.749, "c": 11.781}, "sites": [["N", "4d", 0, 0.5, 0.25], ["H", "16i", 0.0013, 0.3922, 0.1994], ["Re", "2a", 0, 0, 0], ["I", "4e", 0, 0, 0.233], ["I", "8h", 0.197, 0.2925, 0]], "relaxed_in": "r²SCAN+rVV10", "starting_structure": "a measured one from the Crystallography Open Database"}, "ground_state": {"method": "r²SCAN+rVV10", "program": "dft", "energy_above_hull_meV_per_atom": 8, "band_gap_eV": 1.34, "band_gap_with_spin_orbit_eV": 1.26, "magnetic_order": "antiferromagnetic"}, "notes_on_the_results": {"notes": ["HSE06 with spin–orbit coupling isn't set up here for magnets. The change that the coupling makes in r²SCAN+rVV10 would leave a gap of 2.09 eV, but what it does to this partly filled shell there needn't hold in HSE06."]}, "run_times": {"this_property": ["HSE06 single point with band energies (34 atoms, 18 k-points, bands at 5 k-points, spin-polarised): 78 s on 32 vCPUs (Intel Xeon)."]}}